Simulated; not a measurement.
{"formula": "Na(O2)2", "space_group": "P4/mbm", "property": "relaxed structure and formation energy", "method": {"name": "r²SCAN", "program": "dft", "known_error": "On oxides and halides in our tests, it missed measured formation enthalpies by 0.07 eV per atom and volumes by 1% on average. Its competing phases and elements may have used any of our builds. Put on one zero, their energies agreed within 0.13 meV per atom in nine of ten, but about one magnetic run in fifty ended in another state."}, "notes": ["A learned potential took the relaxation's first steps, and DFT finished it. No distortion of lower symmetry was looked for, except any that an order of spins or orbitals brings, so the crystal may be unstable against one.", "The hull is built from a list of measured and predicted phases of these elements, in the same method. Most of those were relaxed by a learned potential and then loosely by DFT, which in a few left the potential's cell as it was.", "The formation energy is relative to bcc Na and O₂ molecules.", "Its gap is called direct or indirect in the zone of the magnetic cell, which is twice as large as the crystal's primitive cell and folds its bands.", "Where the moments lie on non-metals, the gap in r²SCAN can be far narrower than a hybrid functional's.", "r²SCAN can choose the wrong magnetic order, or give one to a crystal that really has none."], "caution": "Some of these results are doubtful; see the notes after them.", "structure": {"cell": {"a": 5.586, "c": 4.098}, "sites": [["Na", "2a", 0, 0, 0], ["O", "8k", 0.2139, 0.7139, 0.3467]], "relaxed_in": "r²SCAN", "before_relaxation": {"source": "a calculated one from the Alexandria database", "space_group": "P4/mbm", "cell": {"a": 5.961, "c": 4.088}, "sites": [["Na", "2a", 0, 0, 0], ["O", "8k", 0.2404, 0.7404, 0.3433]]}}, "values": {"formation_energy_eV_per_atom": -0.537, "energy_above_hull_meV_per_atom": 0, "cohesive_energy_eV_per_atom": 3.02, "band_gap_eV": 0.69, "gap_is_direct": false, "least_direct_gap_eV": 0.72, "density_g_per_cm3": 2.26, "volume_Å3_per_atom": 12.79, "magnetic_order": "antiferromagnetic", "kind_of_order_is_decided_in_this_method": true, "net_moment_μB_per_formula_unit": 0.0, "dimensions_of_bonding": 3, "is_polar": false, "nearest_neighbours_Å": {"O–O": 1.26, "Na–O": 2.45}, "neighbours": {"Na": "8 O at 2.45 Å [NaO₈ cube]", "O": "1 O at 1.26 Å and 2 Na at 2.45 Å"}, "shortest_distances_of_other_pairs_Å": {"Na–Na": 3.95}, "lowest_mixture_of_other_formulas": [{"formula": "NaO2", "space_group": "Pnnm", "share_of_atoms": 0.6, "formation_energy_eV_per_atom": -0.856, "structure_is_from": "the Materials Project"}, {"formula": "O2", "space_group": "C2/m", "share_of_atoms": 0.4, "formation_energy_eV_per_atom": -0.028, "structure_is_from": "the Materials Project"}], "energy_above_that_mixture_meV_per_atom": -12}, "notes_on_the_results": {"notes": ["Through its 8 O, Na shares edges with 4 Na.", "Without a learned potential's first steps, DFT ends in a similar structure, which isn't clearly lower.", "Another structure of this formula, one from Alexandria in space group P4/mbm too, with much the same sites but 13% smaller in volume, lies 92 meV per atom above the crystal.", "In its magnetic order, a distortion strains the crystal by up to 1.8% and shifts atoms by up to 0.09 Å, which is averaged out in the structure that is given."]}, "run_times": {"relaxation_and_ground_state": ["The learned potential PET-MAD, first guess at the structure, which DFT may not use (10 atoms): 17 s on 4 vCPUs (AMD EPYC).", "r²SCAN single point, 65 runs: from 4 s (10 atoms, 160 k-points, light settings) to 45 s (10 atoms, 768 k-points, spin-polarised) on 4 vCPUs, summing to 13 min.", "r²SCAN single point (20 atoms, 384 k-points, spin-polarised): 16 s on 16 vCPUs (Intel Xeon).", "r²SCAN single point (20 atoms, 7×7×7 k-mesh, spin-polarised): 3 s on one H100 GPU.", "r²SCAN relaxation, 15 runs: from 12 s (10 atoms, 300 k-points, 13 steps) to 1.9 min (10 atoms, 250 k-points, spin-polarised, 17 steps) on 4 vCPUs, summing to 8.9 min.", "r²SCAN relaxation (20 atoms, 150 k-points, spin-polarised, 13 steps): 5 s on one H100 GPU.", "r²SCAN relaxation, 3 runs (20 atoms, spin-polarised): from 10 s (80 k-points, 2 steps) to 29 s (90 k-points, 16 steps) on 16 vCPUs (AMD EPYC), summing to 51 s.", "r²SCAN single point with band energies, 2 runs (20 atoms, 384 k-points, spin-polarised): 22 s (bands at 37 k-points) and 33 s (bands at 156 k-points) on 16 vCPUs.", "Together these used 2.0 vCPU-hours and 8 s of an H100."]}}